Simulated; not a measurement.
{"formula": "Ti4C3N", "space_group": "Pm-3m", "property": "dilute substitutional solute", "of": {"solute": "Al"}, "method": {"name": "r²SCAN supercell, relaxed in a fixed cell and corrected for its strain", "program": "dft", "known_error": "In pure non-magnetic metals, plain r²SCAN missed 22 measured heats of solution by 0.13 eV on average and up to 0.5, 32 changes of volume by 0.6 Å³ and up to 3.8, with transition metals' the worst, and 18 bindings with a vacancy by 0.07 eV and up to 0.2, and all three heats at saturation were 0.3 to 0.7 eV too high; no compound was checked."}, "notes": ["One atom of Al took the place of one of Ti or N or C in a supercell of 72 atoms that repeats every 9.6 Å, and the atoms were relaxed in the fixed cell. Each of four unlike sites was calculated.", "No site between the atoms was calculated. Each relaxation kept its starting symmetry, so a lower form with less would have been missed. Zero-point motion and the entropy of vibrations are left out.", "An element's sites are numbered in the order in which the structure lists them."], "values": {"replaces": "Ti", "site": ["Ti", "3c", 0, 0.5, 0.5], "heat_of_solution_from_its_element_eV": 0.58, "chemical_potential_of_the_replaced_atom_for_that_heat_from_its_element_eV": -2.0, "heat_of_solution_at_saturation_eV": 1.7, "change_of_volume_Å3_per_solute_atom": -1.1, "strongest_binding_with_a_neighbouring_vacancy_that_is_not_rare_at_that_chemical_potential_eV": 0.21, "that_vacancy_is_of": "C"}, "structure": {"cell": {"a": 4.301}, "sites": [["Ti", "1a", 0, 0, 0], ["Ti", "3c", 0, 0.5, 0.5], ["C", "3d", 0.5, 0, 0], ["N", "1b", 0.5, 0.5, 0.5]], "relaxed_in": "r²SCAN", "starting_structure": "an ordered model of a disordered alloy, made by putting other elements into a structure from the Materials Project or the Crystallography Open Database and relaxing it with the learned potential PET-OMat"}, "ground_state": {"method": "r²SCAN", "program": "dft", "energy_above_hull_meV_per_atom": 0, "magnetic_order": "none"}, "notes_on_the_results": {"notes": ["Its heat of solution on Ti2 is 0.58 eV, counted from fcc Al (space group Fm-3m). That is for the growth of the host that favours the solute most, with a chemical potential, counted from the element at 0 K, of −2.00 eV for Ti, in equilibrium with elemental C and solid Ti₃C₂N from Alexandria. It would be 1.07 eV on Ti1, 4.52 eV on N and 4.62 eV on C, in the growth that favours each. So those differences aren't site preferences. In a growth in which the host is poorest in Ti, the Al prefers the site of Ti2 to that of N by 5.05 eV. In a growth in which the host is poorest in N, the Al prefers the site of Ti2 to that of N by 2.89 eV. In a growth in which the host is poorest in C, the Al prefers the site of Ti2 to that of N by 2.89 eV. At saturation the heat on Ti2 is 1.70 eV, with chemical potentials, counted from the elements at 0 K, of −0.24 eV for Al and −1.11 eV for Ti, in equilibrium with solid Ti₅C₄N from Alexandria and solid AlN from the Materials Project. That heat depends on how stable solid Ti₅C₄N really is, for which only a predicted structure was used. The higher that is, the less dissolves.", "Relaxing moves the nearest atoms: 4 C by 0.01 Å inwards on average; 2 N by 0.01 Å inwards on average. By the cell's stress and the host's bulk modulus, each atom of Al would shrink the crystal by 1.1 Å³, or 12% of a mean atom's volume. No moment was put on the solute.", "Its binding energy with a vacancy of C at 2.15 Å is 0.21 eV, so they attract. There the Al, which is on Ti2, moves 0.09 Å away from the empty site. With other neighbours it is 0.14 eV for N at 2.15 Å, −0.12 eV for Ti2 at 3.04 Å and −0.16 eV for Ti1 at 3.04 Å. Each is counted from the solute and the vacancy in cells of their own, with every cell corrected for its strain. A lone vacancy takes 0.77 eV on C, 0.97 eV on N, 4.93 eV on Ti2 and 6.27 eV on Ti1, in the growth for which the heat of solution is given. A kind that takes over 0.3 eV more than the cheapest is rare, and its binding doesn't count."]}, "run_times": {"this_property": ["Choice of a supercell: 3 s on 16 vCPUs (AMD EPYC).", "r²SCAN single point, 27 runs: from 13 s (8 atoms, 1,944 k-points) to 6.0 min (71 atoms, 6×6×6 k-mesh) on 16 vCPUs (AMD EPYC), summing to 55 min.", "r²SCAN relaxation in a fixed cell, 24 runs (3×3×3 k-mesh): from 20 s (72 atoms, 4 steps) to 1.9 min (71 atoms, 6 steps) on 16 vCPUs (AMD EPYC), summing to 21 min.", "Together these used 20 vCPU-hours.", "Its runs, timed or not, include those on the perfect crystal, but not any shared ones behind its elements' energies and its competing phases."]}}